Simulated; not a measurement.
{"formula": "RuRhAl2", "space_group": "P4/mmm", "property": "relaxed structure and formation energy", "method": {"name": "r²SCAN", "program": "dft", "known_error": "On alloys and other crystals with few anions or none in our tests, it missed measured formation enthalpies by 0.05 eV per atom and volumes by 1.5% on average. Its competing phases and elements may have used any of our builds. Put on one zero, their energies agreed within 0.13 meV per atom in nine of ten, but about one magnetic run in fifty ended in another state."}, "notes": ["A learned potential took the relaxation's first steps, and DFT finished it. No distortion of lower symmetry was looked for, except any that an order of spins or orbitals brings, so the crystal may be unstable against one.", "The hull is built from a list of measured and predicted phases of these elements, in the same method. Most of those were relaxed by a learned potential and then loosely by DFT, which in a few left the potential's cell as it was.", "In our tests the cohesive energies of 22 transition metals missed by 0.4 eV per atom on average, and a compound carries its elements' errors in proportion.", "The states at the Fermi level are averaged over about 0.1 eV.", "The formation energy is relative to hcp Ru, fcc Rh and fcc Al."], "structure": {"cell": {"a": 4.202, "c": 2.989}, "sites": [["Ru", "1a", 0, 0, 0], ["Rh", "1c", 0.5, 0.5, 0], ["Al", "2e", 0, 0.5, 0.5]], "relaxed_in": "r²SCAN", "before_relaxation": {"source": "a calculated one from the Open Quantum Materials Database", "space_group": "P4/mmm", "cell": {"a": 4.24, "c": 3.016}, "sites": [["Ru", "1a", 0, 0, 0], ["Rh", "1c", 0.5, 0.5, 0], ["Al", "2e", 0, 0.5, 0.5]]}}, "values": {"formation_energy_eV_per_atom": -0.987, "energy_above_hull_meV_per_atom": 8, "cohesive_energy_eV_per_atom": 5.72, "band_gap_eV": 0.0, "states_at_fermi_level_per_eV_per_atom": 0.29, "unenhanced_sommerfeld_coefficient_mJ_per_K2_per_mol_of_atoms": 0.69, "density_g_per_cm3": 8.12, "volume_Å3_per_atom": 13.19, "magnetic_order": "none", "dimensions_of_bonding": 3, "is_polar": false, "nearest_neighbours_Å": {"Rh–Al": 2.58, "Ru–Al": 2.58}, "neighbours": {"Ru": "8 Al at 2.58 Å, 4 Rh at 2.97 Å and 2 Ru at 2.99 Å", "Rh": "8 Al at 2.58 Å, 4 Ru at 2.97 Å and 2 Rh at 2.99 Å", "Al": "4 Ru at 2.58 Å, 4 Rh at 2.58 Å and 6 Al (4 at 2.97 and 2 at 2.99 Å)"}, "lowest_mixture_of_other_formulas": [{"formula": "Ru2RhAl3", "space_group": "Cmmm", "share_of_atoms": 0.6, "formation_energy_eV_per_atom": -0.893, "structure_is_by_analogy": true}, {"formula": "RuRh3Al4", "space_group": "Pmmm", "share_of_atoms": 0.4, "formation_energy_eV_per_atom": -1.1, "structure_is_from": "Alexandria"}], "energy_above_that_mixture_meV_per_atom": -11}, "notes_on_the_results": {"notes": ["The crystal lies 8 meV per atom above another structure of this formula, one from the Materials Project in space group Fm-3m. That structure has a formation energy of −0.995 eV per atom and 13.2 Å³ per atom, and is listed with 4 atoms in its primitive cell. On its own mesh of k-points, that structure's gap is zero in r²SCAN.", "No lower state came from starting with parallel spins."]}, "run_times": {"relaxation_and_ground_state": ["The learned potential PET-MAD, first guess at the structure, which DFT may not use (4 atoms): 11 s on 4 vCPUs (AMD EPYC).", "r²SCAN single point, 4 runs (4 atoms): from 5 s (160 k-points, spin-polarised) to 7 s (588 k-points, spin-polarised, light settings) on 4 vCPUs (AMD EPYC), summing to 23 s.", "r²SCAN relaxation (4 atoms, 686 k-points, 5 steps): 9 s on 4 vCPUs (AMD EPYC).", "r²SCAN relaxation (4 atoms, 3,872 k-points, 4 steps): 7 s on 16 vCPUs (AMD EPYC).", "r²SCAN single point with band energies (4 atoms, 800 k-points, bands at 354 k-points): 8 s on 4 vCPUs (AMD EPYC).", "Together these used 5.3 vCPU-minutes."]}}